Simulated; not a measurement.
{"formula": "LiFe3O4", "space_group": "P-1", "property": "Bader charges", "method": {"name": "r²SCAN+U (U = 2.5 eV on Fe), with Bader's analysis of the density", "program": "our DFT code", "known_error": "In our tests on over 100 crystals, our DFT code's and VASP's mean charges of an element differed by 0.01 e in the median, and by about 0.3 e at most, in perchlorates, where our DFT code's match a calculation with all the electrons."}, "notes": ["Sites are numbered by element in the order of the structure's list, and are given only where an element's atoms differ by 0.05 e or more.", "A Bader charge is not an oxidation state: in a salt it's usually smaller, and in an alloy it also counts how the atoms share the space.", "Our own script averages the atoms' charges, and gives any maximum of the density on a bond between two like atoms of a non-metal or metalloid to those atoms.", "The remaining notes are on the crystal's structure and ground state.", "In our tests on oxides, the gap in r²SCAN with a U missed measured ones by 0.5 eV on average, and was about as often too wide as too narrow.", "r²SCAN+U can choose the wrong magnetic order, or give one to a crystal that really has none.", "With a U, an order of the d orbitals can distort a crystal far more than it really does."], "caution": "The crystal's structure or ground state is in some doubt; see the notes after the results.", "values": {"mean_charges_e": {"Li": 0.9, "Fe": 1.58, "O": -1.41}, "charges_of_unlike_sites_e": {"Fe1": 1.84, "Fe2": 1.44, "Fe3": 1.45}, "mean_basin_volumes_Å3": {"Li": 2.9, "Fe": 8.5, "O": 11.9}}, "structure": {"cell": {"a": 3.033, "b": 5.122, "c": 5.125, "alpha": 107.19, "beta": 90.17, "gamma": 90.27}, "sites": [["Li", "1a", 0, 0, 0], ["Fe", "1e", 0.5, 0.5, 0], ["Fe", "1f", 0.5, 0, 0.5], ["Fe", "1g", 0, 0.5, 0.5], ["O", "2i", 0.0001, 0.262, 0.7768], ["O", "2i", 0.48, 0.7437, 0.7419]], "relaxed_in": "r²SCAN+U (U = 2.5 eV on Fe)", "starting_structure": "a calculated one from the Materials Project"}, "ground_state": {"method": "r²SCAN+U", "program": "our DFT code", "energy_above_hull_meV_per_atom": 27, "magnetic_order": "antiferromagnetic"}, "notes_on_the_results": {"notes": ["The remaining notes are on the crystal's structure and ground state.", "The crystal's relaxation began in space group P2/m with 8 atoms in the primitive cell, and didn't keep that symmetry.", "The lowest calculated mixture of competing phases rests on the fitted energy of Fe, with which that metal's compounds are usually off by 0.1 eV for each of its atoms, and seldom by over 0.3. Alloys and other metal-rich compounds of Fe are left out in r²SCAN+U, and one of them might lower the mixture.", "In rougher runs, whose k-points may differ, another magnetic order lies only 1.5 meV per Fe above the one that is given, and has a gap in r²SCAN+U that is about 0.4 eV narrower."]}, "run_times": {"this_property": ["Our DFT code, r²SCAN+U single point with Bader charges (16 atoms, 294 k-points, spin-polarised): 49 s on 16 vCPUs (Intel Xeon)."]}}